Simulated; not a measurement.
{"formula": "BaSb", "space_group": "P-62m", "property": "electronic permittivity and Born charges", "method": {"name": "HSE06 perturbation theory, with the ions held, on the structure from r²SCAN+rVV10", "program": "dft", "known_error": "In our tests of HSE06 on 19 crystals without moments, the electronic permittivity was typically 2% from the measured one, and at worst 35% too low."}, "notes": ["The structure's stability wasn't tested in HSE06.", "The values leave out spin–orbit coupling.", "The remaining notes are on the crystal's structure and ground state.", "With spin–orbit coupling a gap in r²SCAN+rVV10 is usually too narrow, so it needn't be nearer the real one than the gap without."], "caution": "Some of these results are doubtful; see the notes after them.", "structure": {"cell": {"a": 9.282, "c": 6.895}, "sites": [["Ba", "3f", 0.3137, 0, 0], ["Ba", "3g", 0.6482, 0, 0.5], ["Sb", "2e", 0, 0, 0.2925], ["Sb", "4h", "1/3", "2/3", 0.2125]], "relaxed_in": "r²SCAN+rVV10", "starting_structure": "a calculated one from the Open Quantum Materials Database"}, "values": {"electronic_permittivity": null, "refractive_index": null, "principal_refractive_indices": null, "birefringence": null, "reflectance_below_the_gap": null, "electronic_polarisability_Å3_per_formula_unit": null, "electronic_permittivity_tensor": null, "born_charges_e": null}, "ground_state": {"method": "r²SCAN+rVV10", "program": "dft", "energy_above_hull_meV_per_atom": 2, "magnetic_order": "none"}, "notes_on_the_results": {"notes": ["Those differ slightly, which adds to the error of any difference between the runs, and can by itself fail a check.", "The numbers that follow are only as calculated, and are too unsure to count as results. The response to a field didn't converge with the k-points of our usual mesh, and no finer one was run.", "Electronic permittivity ε∞, with the ions held: 6.37 in the plane of a and b and 10.56 along c, with a mean of 7.77. Well below the gap and above the vibrations, the mean gives a refractive index of 2.787, and the birefringence is 0.726, with the higher index for a field along c.", "Born charges in e, as means over directions: Ba1 +2.04, Ba2 +2.31 (principal values +2.16, +2.21 and +2.57), Sb1 −2.17, Sb2 −2.18.", "Where the gap without exact exchange is narrow or closed, as it is here, HSE06's electronic permittivity can be far off.", "The remaining notes are on the crystal's structure and ground state.", "In r²SCAN+rVV10, a gap as narrow as this crystal's is often half the real one, or less."]}, "run_times": {"this_property": ["HSE06 single point (12 atoms, 36 k-points): 41 s on 16 vCPUs (AMD EPYC).", "HSE06 DFPT permittivity and Born charges with their ground state (12 atoms, 36 k-points): 17 min on 32 vCPUs (AMD EPYC).", "r²SCAN DFPT permittivity and Born charges with their ground state (12 atoms, 36 k-points): 1.7 min on 16 vCPUs (AMD EPYC).", "r²SCAN DFPT permittivity and Born charges with their ground state (12 atoms, 80 k-points, 112-point k-mesh for the density and further k-points of its own for the field's response): 2.2 min on 16 vCPUs (AMD EPYC).", "Together these used 10 vCPU-hours."]}}